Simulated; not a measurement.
{"formula": "Cu2MgSnTe4", "space_group": "I-42m", "property": "effective masses", "method": {"name": "r²SCAN+rVV10 without spin–orbit coupling or phonons, as the bare bands' conductivity masses, averaged over each edge's carriers at 300 K", "program": "The DFT code and BoltzTraP2 26.3.1"}, "notes": ["A carrier's mass is the harmonic mean over directions.", "The distance to the next band is the least at one k-point, among the states within 0.1 eV of the edge.", "Spin–orbit coupling on its heavy atoms can change the masses markedly.", "The remaining notes are on the crystal's structure and ground state.", "The ground state's two gaps alone don't show whether spin–orbit coupling has inverted the bands.", "r²SCAN+rVV10 puts Cu's and Ag's filled d levels too high, so such a compound's gap is typically 0.6 to 1.1 eV too narrow, and can close.", "With spin–orbit coupling a gap in r²SCAN+rVV10 is usually too narrow, unless the bands are inverted, so it needn't be nearer the real one than the gap without."], "caution": "Some of these results are doubtful; see the notes after them.", "values": {"electron_mass_mₑ": 0.26, "electron_masses_by_direction_mₑ": {"in the ab plane": 0.24, "along c": 0.3}, "electron_density_of_states_mass_mₑ": 0.42, "effective_density_of_conduction_states_at_300_K_per_cm3": 6.8e+18, "conduction_bottom_at": "Γ", "distance_to_the_next_conduction_band_eV": 1.2, "hole_mass_mₑ": 0.56, "hole_masses_by_direction_mₑ": {"in the ab plane": 0.54, "along c": 0.6}, "hole_density_of_states_mass_mₑ": 1.4, "effective_density_of_valence_states_at_300_K_per_cm3": 4e+19, "valence_top_at": "Γ", "distance_to_the_next_valence_band_eV": 0.0}, "structure": {"cell": {"a": 6.199, "c": 12.294}, "sites": [["Cu", "4d", 0, 0.5, 0.25], ["Mg", "2a", 0, 0, 0], ["Sn", "2b", 0, 0, 0.5], ["Te", "8i", 0.2497, 0.2497, 0.1406]], "relaxed_in": "r²SCAN+rVV10", "starting_structure": "a calculated one from the Open Quantum Materials Database"}, "ground_state": {"method": "r²SCAN+rVV10", "program": "dft", "energy_above_hull_meV_per_atom": 28, "magnetic_order": "none"}, "notes_on_the_results": {"notes": ["The gap of these bands, 0.40 eV, is well under HSE06's with spin–orbit coupling, 0.71, so a light band's mass is probably too light."], "on_the_method": {"known_error": "These bands' gap is far from HSE06's, which our tests don't cover, and a light band's mass can then be off by a factor of two or more."}}, "run_times": {"this_property": ["r²SCAN+rVV10 single point with band energies (8 atoms, 5×5×5 k-mesh, bands at 30 k-points): 31 s on 4 vCPUs (AMD EPYC).", "r²SCAN+rVV10 single point with band energies, 5 runs (8 atoms, 5×5×5 k-mesh): from 22 s (bands at 131 k-points) to 45 s (bands at 320 k-points) on 16 vCPUs, summing to 2.5 min.", "BoltzTraP2, band interpolation and Boltzmann transport (8 atoms, 4 bands, 636 irreducible k-points): 17 s on 4 vCPUs (AMD EPYC).", "Together these used 44 vCPU-minutes."]}}